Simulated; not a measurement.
{"formula": "Ti12PdAl3", "space_group": "P4/mmm", "property": "altermagnetism and spin splitting", "method": {"name": "r²SCAN", "program": "The DFT code and BoltzTraP2 26.3.1", "known_error": "Its classing of a given order agreed with a second analysis for all 137 antiferromagnets in our tests, and r²SCAN overstated the largest splitting by 40% in the one metal that we set against photoemission (Yang et al., arXiv:2405.12575)."}, "caution": "The crystal's structure or ground state is in some doubt; see the notes after the results.", "structure": {"cell": {"a": 4.027, "c": 16.27}, "sites": [["Ti", "1a", 0, 0, 0], ["Ti", "1b", 0, 0, 0.5], ["Ti", "2g", 0, 0, 0.2483], ["Ti", "4i", 0, 0.5, 0.1262], ["Ti", "4i", 0, 0.5, 0.3755], ["Pd", "1c", 0.5, 0.5, 0], ["Al", "1d", 0.5, 0.5, 0.5], ["Al", "2h", 0.5, 0.5, 0.2492]], "relaxed_in": "r²SCAN", "starting_structure": "a calculated one from the Alexandria database"}, "values": {"is_altermagnet": true, "largest_spin_moment_within_a_sphere_μB": 0.45, "wave_type": "d", "mean_splitting_in_the_top_1_eV_of_filled_states_eV": 0.04, "mean_splitting_in_the_bottom_1_eV_of_empty_states_eV": 0.053, "largest_spin_polarisation_of_a_current_percent": null, "is_clearly_below_other_sorts_of_order": false, "best_other_order_less_best_altermagnet_meV_per_magnetic_atom": -6.0}, "ground_state": {"method": "r²SCAN", "program": "dft", "energy_above_hull_meV_per_atom": 52, "magnetic_order": "antiferromagnetic", "kind_of_order_is_decided_in_this_method": false}, "notes_on_the_results": {"notes": ["In the calculated order, spins are opposed in all of the Ti4–Ti4 pairs at 2.85 Å and in all of the Ti5–Ti5 pairs at 2.85 Å. An element's sites are numbered as they come in the structure. The real crystal's pattern can be another.", "It is an altermagnet, of d-wave type. No translation or inversion takes one spin's atoms to the other's, but a fourfold rotation does. So the two spins' bands are split, with a sign that changes across two surfaces through Γ. Of the orders that were searched, the best that isn't an altermagnet lies within 4 meV per magnetic atom of it, which is too close to rank. That compares the best order of each sort on the structure and k-points of the search's rougher runs, and so leaves out what each gains by relaxing. An order that alternates from cell to cell is no altermagnet. For each of the 5 distinct ways to double the cell, the one that is most like this order was also run, with no atom moved from this order's own relaxed structure. The lowest of those, which alternates across the (101) planes, lies 6 meV per magnetic atom lower. The energy that is given for the best other order counts the lowest of the doubled cells too.", "The splittings leave out spin–orbit coupling, and are between each band and the same band of the other spin at its k-point. A mean splitting is over a mesh of 251 k-points that is skewed to keep off the planes where symmetry allows no splitting. The largest splitting found in the top 1 eV of the filled states is 0.26 eV, between −0.82 and −0.56 eV from the Fermi level, at a point near k = (0.31, 0, 0.5). Bands are paired in order of energy, which understates a splitting where they cross. By BoltzTraP2, at 300 K and with one relaxation time for both spins, a current is polarised by 2% at most, which is less than the k-mesh resolves. Here k is in the reciprocal axes of the conventional cell.", "The remaining notes are on the crystal's structure and ground state.", "The magnetic order is undecided, since the lowest states are too close to rank with confidence. DFT often gives a metal weak moments that the real one lacks, so this one's may not be real."]}, "run_times": {"this_property": ["r²SCAN single point with band energies (16 atoms, 864 k-points, bands at 125 k-points, spin-polarised): 2.0 min on 16 vCPUs (Intel Xeon).", "BoltzTraP2, band interpolation and Boltzmann transport for one spin (16 atoms, 16 bands, 162 irreducible k-points): 2 s on 16 vCPUs (AMD EPYC).", "r²SCAN single point, 8 runs (spin-polarised): from 38 s to 10 min (both of those: 32 atoms, 128 k-points) on 16 vCPUs, summing to 26 min.", "Together these used 7.5 vCPU-hours."]}}